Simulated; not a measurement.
{"formula": "GdCd4O(BO3)3", "space_group": "Cm", "property": "relaxed structure and ground state", "method": {"name": "LAK", "program": "VASP 6.6.1", "in_general": "The crystal is relaxed with density functional theory in VASP, a plane-wave PAW code, using LAK, a meta-GGA functional, with spin. DFT starts from a learned potential's guess (PET-MAD or PET-OMat) where that lies near the starting structure, and from the starting structure too where the guess goes far. A few collinear magnetic orders are tried wherever a moment survives, and the relaxation keeps the starting symmetry unless such an order lowers it. All this is at 0 K, for perfectly ordered crystals, without zero-point energy, spin–orbit coupling, a Hubbard U or long-range dispersion forces. VASP gives the energies, forces and stresses, and our own optimiser moves the atoms and the cell, with the stress corrected for the finite cutoff."}, "caution": "Some of these results are doubtful; see the notes after them.", "structure": {"cell": {"a": 8.022, "b": 15.915, "c": 3.557, "beta": 100.41}, "sites": [["Gd", "2a", 0.0036, 0, -0.0011], ["Cd", "4b", 0.1443, 0.3874, 0.3324], ["Cd", "4b", 0.2684, 0.183, 0.6472], ["B", "2a", 0.3765, 0, 0.7059], ["B", "4b", 0.456, 0.3032, 0.0883], ["O", "2a", 0.2031, 0, 0.5932], ["O", "2a", 0.8248, 0, 0.4222], ["O", "4b", 0.094, 0.144, 0.0817], ["O", "4b", 0.298, 0.3255, 0.8917], ["O", "4b", 0.4622, 0.0755, 0.7618], ["O", "4b", 0.4753, 0.2306, 0.2994]], "relaxed_in": "LAK", "starting_structure": "a measured one from the Crystallography Open Database", "before_relaxation": {"space_group": "Cm", "cell": {"a": 7.992, "b": 15.777, "c": 3.494, "beta": 100.22}, "sites": [["Gd", "2a", 0, 0, 0], ["Cd", "4b", 0.1487, 0.3878, 0.3389], ["Cd", "4b", 0.2664, 0.1782, 0.6449], ["B", "2a", 0.3818, 0, 0.7086], ["B", "4b", 0.4558, 0.3014, 0.0906], ["O", "2a", 0.2108, 0, 0.5966], ["O", "2a", 0.8248, 0, 0.4146], ["O", "4b", 0.094, 0.1472, 0.0786], ["O", "4b", 0.2939, 0.3209, 0.8846], ["O", "4b", 0.4627, 0.0771, 0.7616], ["O", "4b", 0.4752, 0.2303, 0.2996]]}}, "values": {"volume_Å3_per_atom": 12.41, "density_g_per_cm3": 5.94, "formation_energy_eV_per_atom": -2.291, "band_gap_eV": 2.62, "least_direct_gap_eV": 2.75, "magnetic_order": "ferromagnetic", "net_spin_moment_μB_per_formula_unit": 7.0, "largest_atomic_spin_moment_μB": 6.9}, "measured": ["Measured at an unlisted temperature: a = 7.992 Å, b = 15.777 Å, c = 3.494 Å and β = 100.22° (Zou et al., Journal of Materials Chemistry, 2012; COD 7208618). The relaxed volume is 3.0% larger. In the measured cell, the relaxed fractional coordinates put every atom within 0.09 Å of its measured place."], "notes_on_the_results": {"notes": ["Relaxed GdCd₄O(BO₃)₃: space group Cm, 18 atoms in the primitive cell, 12.41 Å³ per atom, 5.94 g/cm³", "Neighbours: Gd has 6 O at 2.26 to 2.41 Å [GdO₆ octahedron, angles 76 to 104°; 2 more O at 3.22 Å]. Cd1 has 6 O at 2.29 to 2.38 Å [CdO₆ octahedron, angles 79 to 102°]. Cd2 has 7 O at 2.30 to 2.81 Å [1 more O at 2.96 Å]. B1 and B2 have 3 O at 1.37 to 1.39 Å. O1 has 1 B at 1.38 Å and 2 Gd at 2.34 and 2.41 Å. O2 has 2 Gd at 2.26 and 2.28 Å and 2 Cd at 2.29 Å. O3 has 1 B at 1.39 Å, 2 Cd at 2.32 and 2.35 Å and 1 Gd at 2.41 Å. O4 and O5 have 1 B at 1.38 Å and 3 Cd at 2.30 to 2.42 Å. O6 has 1 B at 1.37 Å and 4 Cd (2 at 2.31 to 2.37 and 2 at 2.71 to 2.81 Å). The shortest Cd–B distance is 2.74 Å, Cd–Cd 3.53 Å, Gd–Gd 3.56 Å and Gd–Cd 3.76 Å.", "Formation energy: −2.291 eV per atom, from ferromagnetic hcp Gd (space group P6_3/mmc), hcp Cd (space group P6_3/mmc), α-rhombohedral B (space group R-3m) and O₂ molecules.", "Magnetism: undecided, since the lowest states are too close to rank with confidence. One has opposed spins and no net moment, and the results here are for another, which is ferromagnetic, with a net moment of 7.00 μB per formula unit (μ₀M = 0.365 T). The moments within atomic spheres, whose radii are about 0.4 of each atom's shortest bond and so grow with it, are Gd 6.90 μB.", "No state is clearly lower than this one, of those found from seven collinear starts. On the structure relaxed from parallel spins, rougher runs with fewer k-points give the states these energies in meV per Gd, by the share of Gd–Gd pairs that are opposed: half at 3.56 Å, all at 8.02 Å and half at 8.91 Å, −13.6; all at 3.56 Å, none at 8.02 Å and none at 8.91 Å, −1.7; all at 3.56 Å, all at 8.02 Å and half at 8.91 Å, −1.6; none at 3.56 Å, all at 8.02 Å and half at 8.91 Å, −0.4; parallel, 0. With each relaxed and with the full k-points, the best other state lies 3.7 meV per Gd lower. That is within these runs' error, and here parallel spins are shown. The list leaves out further states, from +0.6 up.", "The rougher runs and the final ones disagree by far more than their k-points explain, so they probably reached different fillings of the orbitals. So the differences from parallel spins in the list aren't couplings of the spins and aren't counted as such, and the order is in doubt.", "Band gap (LAK): 2.62 eV, from the top of the valence bands at the zone-boundary point k = (0, 1, 0) in the minority spin to the bottom of the conduction bands at Γ in the other. The least direct gap within one spin is 2.75 eV, at Γ. Here k is in the reciprocal axes of the conventional cell."], "on_the_method": {"caveats": ["The rougher runs and the final ones disagree by far more than their k-points explain, so they probably reached different fillings of the orbitals. So the differences from parallel spins in the list aren't couplings of the spins and aren't counted as such, and the order is in doubt."]}}, "run_times": {"this_calculation": ["VASP, LAK single point, 8 runs (spin-polarised, light settings): from 6.9 min (18 atoms, 24 k-points) to 22 min (36 atoms, 12 k-points) on 4 vCPUs (AMD EPYC), summing to 98 min.", "VASP, LAK single point, 6 runs (spin-polarised): from 6.7 min (36 atoms, 12 k-points, light settings) to 71 min (72 atoms, 8 k-points, light settings) on 16 vCPUs, summing to 2.7 h.", "VASP, LAK single point, 3 runs (72 atoms, spin-polarised): from 54 min to 68 min (both of those: 3×3×3 k-mesh) on 32 vCPUs, summing to 3.0 h.", "The learned potential PET-OMat, finite-difference Hessian to precondition DFT's relaxation, 3 runs: from 11 s (18 atoms) to 40 s (72 atoms) on 4 vCPUs, summing to 72 s.", "VASP, LAK relaxation, 2 runs (spin-polarised): 18 min (18 atoms, 24 k-points, 6 steps) and 19 min (36 atoms, 12 k-points, 3 steps) on 16 vCPUs.", "VASP, LAK relaxation, 2 runs (72 atoms, 8 k-points, spin-polarised): 73 min (4 steps) and 2.3 h (9 steps) on 32 vCPUs.", "VASP, LAK single point with band energies (18 atoms, 128 k-points, bands at 107 k-points, spin-polarised): 64 min on 16 vCPUs (Intel Xeon).", "Together these used 284 vCPU-hours."]}}